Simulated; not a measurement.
{"title": "HF breaking the Si–O back bond of (*O)₃Si(OCH₃), on α-cristobalite SiO₂(101) with 4.9 single silanols per nm²", "sort": "cleavage of a back bond", "process": "chemical etching, by neutral molecules or atoms in a vacuum, with no ions, light or solvent", "equation": "(*O)₃Si(OCH₃) + HF(g) → (*O)₂SiF(OCH₃) + *OH", "notation": "A star marks an atom that is bound to the rest of the solid, a dot a dangling bond, and (g) one molecule or atom in the gas.", "surface": "α-cristobalite SiO₂(101) with 4.9 single silanols per nm². On the reacting Si atom, OCH₃ took the place of OH.", "molecules": ["HF, hydrogen fluoride"], "series": [{"series": "A molecule breaks one of a surface atom's bonds (the proton's relay: none; the surface: α-cristobalite SiO₂(101) with 4.9 single silanols per nm²; the site: 1; the bond: to *O (a back bond); the atom's end groups: (OCH₃); the atom's bonds to the solid: 3)", "what_changes": "the etchant", "here": "HF"}, {"series": "A molecule breaks one of a surface atom's bonds (the etchant: HF; the surface: α-cristobalite SiO₂(101) with 4.9 single silanols per nm²; the site: 1; the bond: to *O (a back bond); the atom's end groups: (OCH₃); the atom's bonds to the solid: 3)", "what_changes": "the proton's relay", "here": "none"}, {"series": "A molecule breaks one of a surface atom's bonds (the etchant: HF; the proton's relay: none; the surface: α-cristobalite SiO₂(101) with 4.9 single silanols per nm²; the site: 1; the bond: to *O (a back bond); the atom's bonds to the solid: 3)", "what_changes": "the atom's end groups", "here": "(OCH₃)"}, {"series": "A molecule breaks one of a surface atom's bonds (the etchant: HF; the proton's relay: none; the atom's end groups: (OCH₃); the atom's bonds to the solid: 3; the kind of bond: one to the solid)", "what_changes": "the surface and its site", "here": "α-cristobalite SiO₂(101) with 4.9 single silanols per nm²; site 1; (*O)₃Si(OCH₃); bond to *O (a back bond)"}], "method": {"slab": "The slab was cut from the bulk crystal, with two sheets of tetrahedra. Its lowest layers are held at the bulk's places, and their cut bonds are capped with H. Its top was annealed with the learned potential PET-MAD-S 1.6, and r²SCAN+rVV10 then chose among several forms. For this record DFT relaxed all but the 40 held atoms of the slab's 115 (Si₃₂CH₁₈O₆₄), in a periodic cell of 12.86 by 12.86 Å at 99° (1.63 nm²) that is 22.5 Å high. The cell's sides and the held atoms' places were set beforehand, with our DFT code, another plane-wave PAW code.", "dft": "Plane-wave PAW DFT in VASP 6.6.1, with a cutoff of 500 eV, the Γ point alone, Gaussian smearing of 0.01 eV and a dipole correction. Each gas is one molecule in a box, at the same cutoff. The PAW datasets are VASP's C_GW_new, F_GW_new, H_GW, O_GW_new and Si, whose projectors are applied in real space on slabs. Structures were converged on r²SCAN+rVV10's own forces, to 0.03 eV/Å unless a doubt says otherwise, by our optimiser, in which a learned potential only chooses the next point. Each energy is then a single point from a fresh start, with its total moment held at a whole number. Where a closed shell on a slab had orbitals that polarise easily, or a narrow gap, a start with opposed moments was tried too, and a triplet if that won, if the gap was narrow or, in r²SCAN+rVV10, if one atom had filled and empty levels close together. A molecule with a small gap was tried at other total moments. Other methods began from r²SCAN+rVV10's moments, and on a slab kept an open shell's total. The lowest state is given, and that search can miss a lower one. The values in HSE06-D3(BJ), rev-vdW-DF2 and RPBE are such single points on r²SCAN+rVV10's structures, and not those methods' own minima or saddles. RPBE has no dispersion term, so can put a state that dispersion binds, as it does a large adsorbed molecule, far too high. Short launches in RPBE start each run, seed its spins, and print the charges of r²SCAN+rVV10's orbitals, which they then hold still. Their energies and forces, of which VASP can warn, aren't used. HSE06's exact exchange is on VASP's coarser grid (PRECFOCK = Fast), which by an estimate puts about 1% of such cases off by 0.02 to 0.05 eV, or over 10% of a small value.", "search": "Paths were searched with the potential PET-MAD (PET-MAD-S 1.6, learned from r²SCAN without spin), with D3(BJ) added. From 3 choices of reacting atoms it relaxed 172 poses with the bonds half made, tried to climb from 22 of them to saddles, and drove the bonds from 16 other starts, and found 15 paths, repeats included. 5 of the lowest paths were then tried in DFT. The record gives one that runs downhill from the gas if there is one, and otherwise the lowest, preferring those without side reactions. Each saddle has a negative curvature in DFT, and was followed down on both sides. A lower path, or another reaction altogether, may exist. Any barrier between the gas and the path's start wasn't searched for in DFT. Beside those counts, a second search from 39 new starts, with another learned potential, offered DFT one further path.", "clusters": "A value “on a cluster” is the slab's in HSE06-D3(BJ), plus the named method's less HSE06-D3(BJ)'s on H7FO4Si2, which is cut from each structure around the reacting atoms, with H on its 6 cut bonds. A gas is its own cluster. Those runs are PySCF's, all-electron and scalar-relativistic (X2C), with density fitting and no counterpoise correction. The functionals are in x2c-TZVPPall with added diffuse functions, and the VV10 and rVV10 terms are evaluated on densities that were converged without them. CCSD(T) is on restricted Hartree–Fock orbitals in x2c-TZVPPall, with a frozen core, and without the empty natural orbitals that MP2 and HSE06 hardly fill. MP2 adds those orbitals and the step to x2c-QZVPPall with diffuse functions, without extrapolating. Whatever the cluster leaves out, such as most of a molecule's binding by dispersion, stays the hybrid's. As a test of the cut, the change from r²SCAN+rVV10 to HSE06-D3(BJ) in the barrier differs by 0.00 eV between cluster and slab, or 0% of that value. In six steps of deposition, ωB97M-V's values on a cluster lay a mean 0.07 eV (6%) from its values on the whole slab in our DFT code, mostly binding more, and 0.19 eV (25%) for one adsorption.", "zero_point_terms": "They are harmonic, from the vibrations of 8 atoms at and around the reacting bonds, with all the others held. DFT's are from central differences of 0.03 Å, which soften the turning of an X–H, so that a free H₂'s or HF's reads up to about 200i cm⁻¹. "}, "known_errors": ["Where 17 saddles from the same search were set against experiments, mostly for small molecules on silicon and metals, r²SCAN+rVV10's energy from the gas was off by 0.38 eV on average (70% of their mean size), and too low in 16. Against seven measured activation energies of eliminations from silanes, halodisilanes and germanes in the gas, r²SCAN+rVV10 with zero-point terms was off by 0.18 eV on average (8%), and missed our mark on the changes between like reactions (0.28 eV off, or about 100% of their mean size). On those molecules ωB97M-V (7%) and CCSD(T) (5%) met our marks. The highest step of one atom's removal didn't predict the measured activation energies of eight whole etches of Si and SiO₂, and missed our mark. Three of those, all by halogens or their atoms, had a stage for which no path to a stable product was found, and the other five were off by 0.8 eV on average (about 80%). These checks, and any counts of repeated searches, are from calculations in our DFT code, another code. The quickest 26 of 28 steps that were searched afresh in both codes had the same sort of outcome, though in one a search found only a part of the path. Their r²SCAN+rVV10 barriers and other energies differed by a mean 0.018 eV (under 2%), and by at most 0.05 eV but for two reaction energies (0.13 and 0.28 eV), whose searches probably found different products. The other 2 weren't compared.", "In a random 44 steps with a whole barrier, a harder search from another seed moved that by a mean 0.04 eV (3%), and lowered no highest saddle by over 0.05 eV, but in two it found only a barrier 0.3 or 0.5 eV (5 or 48%) higher. Of eight with a partial or stray path, it lowered one by 1.05 eV (75% of those barriers' mean). Of 11 with no barrier, it gave a saddle in one. ", "Energies are electronic ones, extrapolated to no smearing, with no zero-point, thermal or entropy terms and no spin–orbit coupling. They hold for this slab and coverage, and the slab's size wasn't varied for this case."], "reacting_bonds": {"mechanism_searched": "The reacting Si atom gains F, and the O atom from which it parts gains H.", "site_and_mechanism": "directly", "bonds_to_form": ["Si81–F116", "O85–H117"], "bonds_to_break": ["F116–H117", "Si81–O85"]}, "outcome": "One saddle was found on the path.", "values": [{"quantity": "barrier", "definition": "The energy of the saddle less that of the adsorbed complex. The path itself starts 0.40 eV above the latter, and no barrier between those two was calculated.", "eV": {"r²SCAN+rVV10": 1.61, "CCSD(T) on a cluster": 1.76, "HSE06-D3(BJ)": 1.7, "rev-vdW-DF2": 1.56, "RPBE": 1.66, "ωB97M-V on a cluster": 1.66}, "agreement": "The slab's 3 methods with dispersion span 0.14 eV, or 9% of r²SCAN+rVV10's value.", "zero_point_term_to_add_eV": {"r²SCAN+rVV10": -0.06}}, {"quantity": "saddle's energy from the gas", "definition": "The energy of the saddle less that of the reactants apart. It's negative where the saddle lies below the gas's level.", "eV": {"r²SCAN+rVV10": 0.84, "CCSD(T) on a cluster": 1.1, "HSE06-D3(BJ)": 0.98, "rev-vdW-DF2": 0.85, "RPBE": 1.22, "ωB97M-V on a cluster": 0.97}, "agreement": "The slab's 3 methods with dispersion agree on the sign, and span 0.14 eV, or 17% of r²SCAN+rVV10's value. RPBE, without dispersion, has the same sign as r²SCAN+rVV10.", "zero_point_term_to_add_eV": {"r²SCAN+rVV10": 0.02}}, {"quantity": "reverse barrier", "definition": "The energy of the saddle less that of the path's end.", "eV": {"r²SCAN+rVV10": 0.64, "CCSD(T) on a cluster": 0.71, "HSE06-D3(BJ)": 0.61, "rev-vdW-DF2": 0.49, "RPBE": 0.32, "ωB97M-V on a cluster": 0.62}, "agreement": "The slab's 3 methods with dispersion span 0.15 eV, or 23% of r²SCAN+rVV10's value.", "zero_point_term_to_add_eV": {"r²SCAN+rVV10": -0.08}}, {"quantity": "adsorption energy", "definition": "The energy of the adsorbed complex less that of the reactants apart. It's negative where the gas binds, before it reacts. Only places near the reacting sites were searched.", "eV": {"r²SCAN+rVV10": -0.77, "CCSD(T) on a cluster": -0.66, "HSE06-D3(BJ)": -0.72, "rev-vdW-DF2": -0.7, "RPBE": -0.44, "ωB97M-V on a cluster": -0.69}, "agreement": "The slab's 3 methods with dispersion agree on the sign, and span 0.07 eV, or 9% of r²SCAN+rVV10's value. RPBE, without dispersion, has the same sign as r²SCAN+rVV10.", "zero_point_term_to_add_eV": {"r²SCAN+rVV10": 0.08}}, {"quantity": "reaction energy", "definition": "The energy of the path's end less that of the reactants apart. It's negative where the step releases energy. The product is the minimum in which this path ends, and may not be the lowest.", "eV": {"r²SCAN+rVV10": 0.2, "CCSD(T) on a cluster": 0.39, "HSE06-D3(BJ)": 0.37, "rev-vdW-DF2": 0.36, "RPBE": 0.9, "ωB97M-V on a cluster": 0.35}, "agreement": "The slab's 3 methods with dispersion agree on the sign, and span 0.17 eV, or 85% of r²SCAN+rVV10's value. RPBE, without dispersion, has the same sign as r²SCAN+rVV10.", "zero_point_term_to_add_eV": {"r²SCAN+rVV10": 0.1}}, {"quantity": "reaction energy to the lowest product found", "definition": "The same equation's energy, to the lowest product found, which another step's search on this surface had reached, and DFT relaxed again here. No path to that product was calculated. This case's series take this value. Its route or site: directly. In it O57 is bonded to H117 and Si53; Si81 is bonded to F116, O78, O85 and O111; F116 is bonded to Si81; H117 is bonded to O57.", "eV": {"r²SCAN+rVV10": -0.51, "HSE06-D3(BJ)": -0.37, "rev-vdW-DF2": -0.42, "RPBE": -0.08}, "agreement": "The slab's 3 methods with dispersion agree on the sign, and span 0.14 eV, or 27% of r²SCAN+rVV10's value. RPBE, without dispersion, has the same sign as r²SCAN+rVV10."}], "rate_constants": {"about": "log₁₀ of rates in s⁻¹ over one saddle at one site, by harmonic transition-state theory. Each takes its method's energies, and r²SCAN+rVV10's quantum vibrations of the atoms that the zero-point terms cover, with those under 50 cm⁻¹ raised to that. The spread is that of the methods with dispersion. It isn't the whole error, since tunnelling, other paths, anharmonic motion and the other atoms' entropy are left out. None is given where a barrier is too low for the theory, or from a molecule that the method binds by under 3kT. They haven't been checked against measurements, and aren't rates of growth or etching.", "tables": [{"of": "From the gas over the saddle. It's for a free site and an ideal gas at 1 Torr, and holds while adsorbed molecules mostly desorb again. None is given where they would mostly fill the site.", "rates": [{"celsius": 250, "log10_per_second": {"r²SCAN+rVV10": -5.7, "CCSD(T) on a cluster": -8.3, "HSE06-D3(BJ)": -7.1, "rev-vdW-DF2": -5.9, "RPBE": -9.5, "ωB97M-V on a cluster": -7.1}, "spread_in_decades": 2.6}, {"celsius": 600, "log10_per_second": {"r²SCAN+rVV10": -2.5, "CCSD(T) on a cluster": -4.0, "HSE06-D3(BJ)": -3.3, "rev-vdW-DF2": -2.6, "RPBE": -4.7, "ωB97M-V on a cluster": -3.3}, "spread_in_decades": 1.5}]}, {"of": "From the adsorbed complex over the saddle. The molecule can desorb instead, so this doesn't rank gases by how readily they react.", "rates": [{"celsius": 25, "log10_per_second": {"r²SCAN+rVV10": -13.7, "CCSD(T) on a cluster": -16.2, "HSE06-D3(BJ)": -15.3, "rev-vdW-DF2": -12.9, "RPBE": -14.5, "ωB97M-V on a cluster": -14.6}, "spread_in_decades": 3.3}, {"celsius": 250, "log10_per_second": {"r²SCAN+rVV10": -2.4, "CCSD(T) on a cluster": -3.9, "HSE06-D3(BJ)": -3.3, "rev-vdW-DF2": -1.9, "RPBE": -2.9, "ωB97M-V on a cluster": -2.9}, "spread_in_decades": 2.0}, {"celsius": 600, "log10_per_second": {"r²SCAN+rVV10": 3.6, "CCSD(T) on a cluster": 2.7, "HSE06-D3(BJ)": 3.1, "rev-vdW-DF2": 3.9, "RPBE": 3.3, "ωB97M-V on a cluster": 3.3}, "spread_in_decades": 1.2}]}, {"of": "Backwards from the path's end over the saddle.", "rates": [{"celsius": 25, "log10_per_second": {"r²SCAN+rVV10": 2.9, "CCSD(T) on a cluster": 1.7, "HSE06-D3(BJ)": 3.4, "rev-vdW-DF2": 5.4, "RPBE": 8.3, "ωB97M-V on a cluster": 3.2}, "spread_in_decades": 3.7}, {"celsius": 250, "log10_per_second": {"r²SCAN+rVV10": 7.0, "CCSD(T) on a cluster": 6.3, "HSE06-D3(BJ)": 7.2, "rev-vdW-DF2": 8.3, "RPBE": 10.0, "ωB97M-V on a cluster": 7.1}, "spread_in_decades": 2.0}, {"celsius": 600, "log10_per_second": {"r²SCAN+rVV10": 9.1, "CCSD(T) on a cluster": 8.7, "HSE06-D3(BJ)": 9.2, "rev-vdW-DF2": 9.9, "RPBE": 10.9, "ωB97M-V on a cluster": 9.1}, "spread_in_decades": 1.2}]}]}, "notes": ["Where two minima follow each other on the path, the saddle between them wasn't located. They can differ in conformation or in bonding."], "states": {"about": "All of these are r²SCAN+rVV10's, unless a key names another method. An atom's number is its place in the cell, and a bonded neighbour is any atom within about 1.3 times the sum of the covalent radii, which at a saddle can be a mere contact. Energies count from the surface before the step, with any arriving gas far away. An imaginary wavenumber is from DFT's curvature along a direction that the optimiser's model gave, so its size is roughly a lower limit. Stiff vibrations are the harmonic ones above 1300 cm⁻¹, of the atoms around the reacting bonds alone. A slab's gap and edges are those of the whole thin slab at its k-points, surface states and underside included, so they aren't the material's own. Where a molecule has no bound empty level, its LUMO is a state of its box. The dipole is the whole cell's, and is positive where its positive end is on top. Bader's charges are from VASP's smooth valence density, in basins that critic2 found, and in tests lay up to 0.23 e from those of our DFT code (about 6% of Si's, and 10% of H's). ", "in_order": [{"state": "the surface before the step", "is": "a minimum", "lengths_Å": {"Si81–O85": 1.62}, "bonded_neighbours_Å": {"Si81": "O78 1.62, O85 1.62, O111 1.62, O57 1.62", "O85": "Si81 1.62, Si61 1.62"}, "bader_charges_e": {"Si81": 3.24, "O85": -1.62}, "gap_eV": {"r²SCAN+rVV10": 6.26, "HSE06-D3(BJ)": 7.32}, "band_edges_from_the_vacuum_eV": {"r²SCAN+rVV10": {"highest_filled": -7.68, "lowest_empty": -1.42}, "HSE06-D3(BJ)": {"highest_filled": -8.56, "lowest_empty": -1.23}}, "dipole_e_Å": 0.04, "angles_deg": {"Si81–O85–Si61": 141}}, {"state": "the arriving gas", "is": "a molecule of HF", "lengths_Å": {"F116–H117": 0.92}, "stiff_vibrations_per_cm": [4055], "bonded_neighbours_Å": {"F116": "H117 0.92", "H117": "F116 0.92"}, "bader_charges_e": {"F116": -0.77, "H117": 0.77}, "homo_lumo_gap_eV": {"r²SCAN+rVV10": 9.72, "HSE06-D3(BJ)": 10.73}}, {"state": "the adsorbed complex", "is": "a minimum off the path, the lowest that was found with the gas whole, which may lie at another site", "energy_eV": -0.77, "lengths_Å": {"F116–H117": 0.99, "H117–O111": 1.46, "F116–H102": 1.76}, "stiff_vibrations_per_cm": [2724], "bonded_neighbours_Å": {"H102": "O98 0.97", "O111": "C112 1.44, Si81 1.65", "F116": "H117 0.99", "H117": "F116 0.99"}, "bader_charges_e": {"H102": 0.71, "O111": -1.39, "F116": -0.8, "H117": 0.76, "sum over the atoms from the gas": -0.05}, "gap_eV": {"r²SCAN+rVV10": 6.61, "HSE06-D3(BJ)": 7.71}, "dipole_e_Å": 0.03}, {"state": "the path's start", "is": "a minimum", "energy_eV": -0.38, "lengths_Å": {"Si81–F116": 3.63, "O85–H117": 3.77, "F116–H117": 0.94, "Si81–O85": 1.62}}, {"state": "intermediate 1", "is": "a minimum", "energy_eV": -0.37, "lengths_Å": {"Si81–F116": 3.59, "O85–H117": 1.69, "F116–H117": 0.95, "Si81–O85": 1.65}}, {"state": "the saddle", "is": "a saddle", "energy_eV": 0.84, "lengths_Å": {"Si81–F116": 1.93, "O85–H117": 1.11, "F116–H117": 1.27, "Si81–O85": 1.78}, "angles_deg": {"H117–F116–Si81": 74, "O85–Si81–F116": 71, "F116–H117–O85": 130, "Si81–O85–H117": 84}, "imaginary_wavenumber_per_cm": 512, "stiff_vibrations_per_cm": [2136], "bonded_neighbours_Å": {"Si81": "O111 1.62, O78 1.62, O57 1.66, O85 1.78, F116 1.93", "O85": "H117 1.11, Si61 1.66, Si81 1.78", "F116": "H117 1.27, Si81 1.93", "H117": "O85 1.11, F116 1.27"}, "bader_charges_e": {"Si81": 3.24, "O85": -1.56, "F116": -0.81, "H117": 0.7, "sum over the atoms from the gas": -0.11}, "gap_eV": {"r²SCAN+rVV10": 6.01, "HSE06-D3(BJ)": 6.98}, "dipole_e_Å": 0.11}, {"state": "intermediate 2", "is": "a minimum", "energy_eV": 0.26, "lengths_Å": {"Si81–F116": 1.59, "O85–H117": 0.96, "F116–H117": 1.97, "Si81–O85": 2.77}}, {"state": "the path's end", "is": "a minimum", "energy_eV": 0.2, "lengths_Å": {"Si81–F116": 1.59, "O85–H117": 0.96, "F116–H117": 1.73, "Si81–O85": 3.22}, "stiff_vibrations_per_cm": [3809], "bonded_neighbours_Å": {"Si81": "F116 1.59, O57 1.61, O78 1.61, O111 1.62", "O85": "H117 0.96, Si61 1.61", "F116": "Si81 1.59", "H117": "O85 0.96"}, "bader_charges_e": {"Si81": 3.25, "O85": -1.47, "F116": -0.84, "H117": 0.68, "sum over the atoms from the gas": -0.17}, "gap_eV": {"r²SCAN+rVV10": 6.58, "HSE06-D3(BJ)": 7.65}, "dipole_e_Å": 0.21}]}, "structures": {"about": "Positions in Å of the reacting groups and the atoms that hold them, with the vacuum along +z. The minima and saddles are r²SCAN+rVV10's. The slab is periodic in its plane, so two bonded atoms may be printed a cell apart.", "the path's start": "O57 5.27 11.21 11.64; Si61 7.38 14.08 11.88; O78 3.71 13.18 12.38; Si81 5.04 12.35 12.78; O85 6.32 13.33 12.85; O111 4.69 11.70 14.22; F116 3.76 15.00 14.89; H117 3.63 15.61 14.19", "the saddle": "O57 5.42 11.40 11.59; Si61 7.45 14.11 11.84; O78 3.68 13.07 12.45; Si81 4.99 12.26 12.95; O85 6.40 13.35 12.88; O111 4.86 10.98 13.94; F116 4.98 13.41 14.50; H117 5.99 13.76 13.82", "the path's end": "O57 5.03 10.76 11.76; Si61 7.51 14.35 11.79; O78 3.62 12.78 12.49; Si81 4.50 11.55 13.06; O85 6.45 14.11 12.97; O111 3.57 10.75 14.13; F116 5.75 11.93 13.97; H117 6.59 13.39 13.59"}, "run_times": ["relaxations with the learned potential PET-MAD and D3(BJ) (115 atoms): 118 s on 8 vCPUs (Intel Xeon).", "search for the lowest product with the learned potential PET-MAD and D3(BJ) (117 atoms): 729 s on 16 vCPUs (AMD EPYC).", "search for the step's paths with the learned potential PET-MAD and D3(BJ) (117 atoms): 3,289 s on 16 vCPUs (Intel Xeon).", "starts for a second search with the learned potential PET-MAD and D3(BJ) (117 atoms): 430 s on 8 vCPUs (AMD EPYC).", "searches for saddles and their ends with a learned potential, and not DFT (117 atoms): 163 s on one shared H100.", "single points on a second search's paths with the learned potential PET-MAD and D3(BJ) (117 atoms): 96 s on 4 vCPUs (AMD EPYC).", "single points of a molecule or a capped cluster in HSE06-D3(BJ), ωB97M-V, r²SCAN+rVV10, in a triple-zeta basis, in PySCF, 5 runs (2 to 14 atoms): 10 to 85 s each on 8 vCPUs (AMD EPYC).", "CCSD(T) of a molecule or a capped cluster in a triple-zeta basis, with MP2 in a quadruple-zeta one, in PySCF, 2 runs (2 to 12 atoms): 10 to 117 s each on 8 vCPUs (AMD EPYC).", "CCSD(T) of a molecule or a capped cluster in a triple-zeta basis, with MP2 in a quadruple-zeta one, in PySCF, 3 runs (14 atoms): 142 to 169 s each on 16 vCPUs (AMD EPYC, Intel Xeon)."]}